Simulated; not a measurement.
{"material": "amorphous Co₈₂B₁₂Ta₆", "nominal_atomic_percent": {"B": 12.0, "Co": 82.0, "Ta": 6.0}, "how_its_cells_were_made": "The learned potential PET-OMat-S 1.0 cooled 4 melts of about 100 atoms (starting temperature 2700 to 2800 K) at 74 to 76 K/ps, with its pressure corrected to DFT's, to 45% of their starting temperature, and then to 300 K in a few ps. VASP, in r²SCAN at one k-point, with collinear spin from a ferromagnetic start, then relaxed each glass's atoms and volume at 0 K. So fast a quench leaves more disorder than a real glass has, and the composition may really crystallise or unmix.", "cell": "Number 3 of 4. One cell's values scatter about the glass's.", "atoms_in_the_cell": {"B": 12, "Co": 82, "Ta": 6}, "structure": {"method": "A learned potential's quench, relaxed in r²SCAN by VASP.", "cubic_cell_side_angstrom": 10.217, "positions_angstrom": {"B": [[1.73, 3.79, 10.13], [7.43, 6.18, 8.1], [7.21, 1.83, 0.61], [8.41, 8.06, 3.1], [2.07, 1.23, 8.56], [7.82, 2.38, 5.66], [2.86, 9.77, 5.87], [1.18, 7.52, 7.81], [3.52, 5.01, 7.7], [3.32, 8.59, 0.39], [7.81, 1.59, 2.36], [0.6, 3.53, 7.34]], "Co": [[10.0, 6.85, 6.29], [4.85, 0.6, 3.0], [5.16, 2.71, 4.33], [1.92, 9.53, 7.69], [6.73, 7.79, 1.85], [4.82, 6.28, 2.89], [6.48, 9.11, 3.77], [5.48, 6.42, 6.56], [9.12, 1.09, 0.88], [2.04, 7.81, 5.83], [10.05, 9.09, 7.04], [4.77, 2.69, 8.59], [5.97, 2.52, 2.2], [1.88, 8.61, 1.8], [6.08, 3.64, 0.05], [2.46, 3.34, 8.1], [9.95, 4.75, 0.32], [1.99, 3.74, 5.79], [2.07, 4.61, 1.78], [7.04, 1.18, 4.24], [3.15, 6.64, 0.99], [1.09, 1.53, 6.78], [1.51, 5.68, 9.45], [1.5, 5.58, 7.16], [4.49, 4.33, 1.77], [0.53, 2.46, 9.15], [8.8, 10.07, 3.17], [3.4, 5.87, 5.69], [3.65, 4.57, 9.87], [5.44, 5.31, 8.55], [6.72, 5.14, 2.16], [9.36, 0.98, 5.33], [9.32, 2.3, 3.42], [7.47, 9.81, 9.59], [8.58, 3.04, 9.54], [9.53, 0.35, 8.72], [0.91, 9.86, 5.12], [1.29, 3.2, 3.6], [9.08, 2.32, 7.33], [0.59, 2.74, 1.33], [0.74, 6.6, 1.52], [5.32, 8.94, 0.11], [3.58, 1.12, 7.14], [7.56, 7.5, 9.94], [5.28, 1.18, 0.19], [3.26, 2.41, 2.36], [6.82, 10.2, 1.66], [8.13, 8.14, 7.67], [4.95, 0.07, 5.25], [3.39, 4.36, 3.92], [7.7, 5.21, 9.87], [7.44, 3.8, 4.05], [8.64, 6.41, 1.66], [7.01, 1.74, 8.68], [2.66, 6.96, 3.38], [8.22, 3.46, 1.56], [5.58, 0.02, 8.05], [8.64, 8.62, 5.14], [9.34, 4.84, 7.93], [6.9, 6.83, 4.05], [9.15, 6.31, 4.08], [5.93, 1.8, 6.44], [2.88, 9.35, 3.87], [4.36, 3.68, 6.41], [5.43, 6.37, 0.42], [1.2, 5.61, 4.41], [9.69, 6.93, 9.06], [4.52, 7.81, 4.73], [4.47, 8.51, 2.27], [1.18, 0.37, 0.07], [1.4, 8.22, 9.74], [4.21, 8.77, 6.93], [3.48, 10.08, 9.27], [9.87, 4.6, 2.72], [5.59, 5.01, 4.72], [3.28, 0.24, 1.41], [2.91, 2.15, 10.21], [7.78, 0.19, 6.89], [6.45, 8.52, 6.06], [7.83, 6.09, 6.1], [5.93, 7.85, 8.39], [0.39, 8.12, 3.6]], "Ta": [[2.88, 1.65, 4.76], [7.02, 3.96, 7.2], [0.96, 0.61, 2.7], [3.47, 7.13, 8.59], [9.6, 4.03, 5.43], [9.47, 8.82, 1.03]]}}, "density": {"method": "The volume that VASP's r²SCAN gave after the learned potential's quench.", "known_error": "Against 31 measured amorphous metals it was 3% high on average, and its root-mean-square error in a change was 9%.", "g_per_cm3": 9.42}}